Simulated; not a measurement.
{"formula": "Ba7Pd(BO3)6", "space_group": "R-3", "property": "refractive index and optical absorption", "method": {"name": "r²SCAN by independent particles, moved to HSE06's gap, without excitons, local fields, phonons or spin–orbit coupling", "program": "dft", "known_error": "In our tests on 54 crystals with direct gaps over 1.2 eV, it missed the refractive index measured below the gap by 3% on average, while Abbe numbers were about a quarter too high, and absorption near the edge was often only half the measured."}, "notes": ["If this gap lies between the filled and the empty d levels of Pd, excitations within that shell can absorb light far below it.", "The onsets share the error of HSE06's gap. We have no test on such crystals, and in our tests on nine compounds of Pd, Pt or Ir without moments, none an oxide, fluoride or chloride, HSE06 missed the measured gap by 0.3 eV on average, either way.", "Coordinates of k are in the reciprocal axes of the conventional cell.", "The remaining notes are on the crystal's structure and ground state.", "In our tests on compounds of Rh, Ir, Pd, Pt or Au with oxygen or a halogen, the gap in r²SCAN was typically 30 to 50% narrower than HSE06's, which may itself be too wide."], "structure": {"cell": {"a": 13.068, "c": 9.537}, "sites": [["Ba", "3a", 0, 0, 0], ["Ba", "18f", 0.0365, 0.4678, 0.2994], ["Pd", "3b", 0, 0, 0.5], ["B", "18f", 0.057, 0.1881, 0.2545], ["O", "18f", 0.0096, 0.254, 0.2056], ["O", "18f", 0.0278, 0.1485, 0.3949], ["O", "18f", 0.0345, 0.866, 0.179]], "relaxed_in": "r²SCAN", "starting_structure": "a guess, made by putting other elements into another crystal's structure, and relaxing or resizing it with learned potentials"}, "values": {"refractive_index_at_long_wavelengths": 1.92, "electronic_permittivity": 3.7, "refractive_index_at_589_nm": 2.03, "refractive_index_at_589_nm_by_polarisation": {"across c": 2.02, "along c": 2.07}, "birefringence_at_long_wavelengths": 0.03, "birefringence_at_589_nm": 0.053, "abbe_number": 7.5, "onset_of_direct_absorption_at_1_per_μm_eV": 3.02, "onset_above_band_gap_eV": 0.01, "onset_of_direct_absorption_at_10_per_μm_eV": 3.02, "direct_absorption_at_589_nm_per_μm": 0, "efficiency_of_an_ideal_solar_cell_0.5_μm_thick_by_direct_absorption_percent": 4.2}, "ground_state": {"method": "r²SCAN", "program": "dft", "energy_above_hull_meV_per_atom": 0, "magnetic_order": "none"}, "notes_on_the_results": {"notes": ["Every transition is moved up by 1.04 eV, which makes the least direct gap 3.02 eV, as in HSE06. That is also its band gap, to within 0.02 eV.", "The transition across r²SCAN's least direct gap, at a point near k = (0, 0.47, 0.13), is weak: its Kane energy 2|p|²/m is 0.19 eV, as a mean over polarisations (0.14 across c and 0.28 along c). That is summed over the 2 transitions within about 0.03 eV of the lowest. No transition at that point up to 3.0 eV higher has a mean Kane energy of 1 eV. But absorption is strong just above that gap, so the transition across the least direct gap doesn't describe the edge.", "Up to 10 eV, the mean ε₂, smoothed, has peaks of 4.0 at 3.2 eV, 3.3 at 4.0 eV and 2.5 at 4.7 eV.", "Sunlight (AM1.5G) offers 1.8 mA/cm² above the band gap of 3.01 eV, of which a film 500 nm thick on a mirror, with no reflection at its front, absorbs 1.7. With only the radiative loss of a perfect absorber with that gap, a film's efficiency would be 4.2%."]}, "run_times": {"this_property": ["HSE06 single point with band energies (32 atoms, 3×3×3 k-mesh, bands at 5 k-points): 54 s on 16 vCPUs (AMD EPYC).", "r²SCAN single point with independent-particle optics, 2 runs (32 atoms, 54 k-points): 23 s (1 k-point for the optics, 86 empty bands) and 9.2 min (139 empty bands) on 16 vCPUs (AMD EPYC).", "Together these used 2.8 vCPU-hours."]}}